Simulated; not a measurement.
{"formula": "LaYIrO6", "space_group": "P-31c", "property": "electronic permittivity and Born charges", "method": {"name": "HSE06 perturbation theory, with the ions held, on the structure from r²SCAN, in its magnetic order and averaged over that order's domains", "program": "dft", "known_error": "In our tests of HSE06 on 15 magnetic insulators, beside four in which it gave no value or didn't finish, the electronic permittivity was typically 6% from the measured one, and no crystal's mean error was much over 10%, except in two compounds of Eu, whose values were 20 and 51% too high, but no tested crystal had a moment on a 4d or 5d metal."}, "notes": ["The indices and the reflectance, at normal incidence, hold well below the gap and above the vibrations, and the polarisability is by Clausius and Mossotti's relation. A single permittivity is a mean over directions, and the single index and the reflectance follow from the mean electronic permittivity. The principal indices are listed lowest first, and the birefringence is their spread.", "Tensors have x along a and y in the plane of a and b, and a Born tensor is that of the atom at its site's listed position, with a row for each direction of the field.", "The structure's stability wasn't tested in HSE06.", "The values leave out spin–orbit coupling.", "The remaining notes are on the crystal's structure and ground state.", "With spin–orbit coupling a gap in r²SCAN is usually too narrow, so it needn't be nearer the real one than the gap without.", "The magnetic orders were compared without spin–orbit coupling, which is strong on Ir, and can change which is lowest.", "r²SCAN can choose the wrong magnetic order, or give one to a crystal that really has none."], "caution": "Some of these results are doubtful; see the notes after them.", "structure": {"cell": {"a": 5.516, "c": 10.064}, "sites": [["La", "2b", 0, 0, 0], ["Y", "2c", "1/3", "2/3", 0.25], ["Ir", "2d", "2/3", "1/3", 0.25], ["O", "12i", 0.0428, 0.3803, 0.6409]], "relaxed_in": "r²SCAN", "starting_structure": "a calculated one from the Alexandria database"}, "values": {"electronic_permittivity": 5.21, "refractive_index": 2.28, "principal_refractive_indices": [2.182, 2.331, 2.331], "birefringence": 0.148, "reflectance_below_the_gap": 0.153, "electronic_polarisability_Å3_per_formula_unit": 18.5, "electronic_permittivity_tensor": [[5.43, 0, 0], [0, 5.43, 0], [0, 0, 4.76]], "born_charges_e": [{"site": "La", "mean": 5.17, "tensor": [[4.8, -1.17, 0], [1.17, 4.8, 0], [0, 0, 5.9]]}, {"site": "Y", "mean": 3.74, "tensor": [[4.82, 0, 0], [0, 4.82, 0], [0, 0, 1.57]]}, {"site": "Ir", "mean": 7.06, "tensor": [[7.52, 0, 0], [0, 7.52, 0], [0, 0, 6.13]]}, {"site": "O", "mean": -2.66, "tensor": [[-2.54, -1.04, -0.29], [-0.63, -3.17, -1.43], [-0.18, -1.52, -2.27]]}]}, "ground_state": {"method": "r²SCAN", "program": "dft", "energy_above_hull_meV_per_atom": 64, "magnetic_order": "antiferromagnetic"}, "notes_on_the_results": {"notes": ["Where the gap without exact exchange is narrow or closed, as it is here, HSE06's electronic permittivity can be far off.", "The remaining notes are on the crystal's structure and ground state.", "The ground state's band edges weren't searched for again with spin–orbit coupling, so its gap with that may be too wide.", "Without a U, the gap in r²SCAN of a compound with moments on an open d shell can be several times too narrow."]}, "run_times": {"this_property": ["HSE06 single point (36 atoms, 16 k-points, spin-polarised): 3.7 min on 16 vCPUs (Intel Xeon).", "HSE06 DFPT permittivity and Born charges with their ground state (36 atoms, 16 k-points, further k-points of its own for the field's response, spin-polarised): 16 min on 32 vCPUs (Intel Xeon).", "Together these used 9.4 vCPU-hours."]}}